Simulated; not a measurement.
{"formula": "PdPtCuIn", "space_group": "I-4m2", "property": "relaxed structure and formation energy", "method": {"name": "r²SCAN", "program": "our DFT code", "known_error": "On alloys and other crystals with few anions or none in our tests, it missed measured formation enthalpies by 0.05 eV per atom and volumes by 1.5% on average. Its competing phases and elements may have used one too. Put on one zero, their energies agreed within 0.13 meV per atom in nine of ten, but about one magnetic run in fifty ended in another state."}, "notes": ["A learned potential took the relaxation's first steps, and DFT finished it. No distortion of lower symmetry was looked for, except any that an order of spins or orbitals brings, so the crystal may be unstable against one.", "The values with spin–orbit coupling rest on a further run, with no atom moved. All the others leave it out. In our tests on six compounds, our DFT code and VASP differed by 0.01 eV per atom on average in the coupling's effect on the formation energy.", "The hull is built from a list of measured and predicted phases of these elements, in the same method. Most of those were relaxed by a learned potential and then loosely by DFT, which in a few left the potential's cell as it was.", "In our tests the cohesive energies of 22 transition metals missed by 0.4 eV per atom on average, and a compound carries its elements' errors in proportion.", "The states at the Fermi level are averaged over about 0.1 eV.", "Our list of phases has no other structure of this formula, so none was compared."], "values": {"formation_energy_eV_per_atom": -0.451, "energy_above_hull_meV_per_atom": 0, "cohesive_energy_eV_per_atom": 4.47, "band_gap_eV": 0.0, "states_at_fermi_level_per_eV_per_atom": 0.23, "unenhanced_sommerfeld_coefficient_mJ_per_K2_per_mol_of_atoms": 0.54, "density_g_per_cm3": 13.0, "volume_Å3_per_atom": 15.32, "magnetic_order": "none", "formation_energy_with_spin_orbit_eV_per_atom": -0.433, "band_gap_with_spin_orbit_eV": 0.0, "states_at_fermi_level_with_spin_orbit_per_eV_per_atom": 0.24, "dimensions_of_bonding": 3, "is_polar": false, "nearest_neighbours_Å": {"Pd–Cu": 2.74, "Pd–In": 2.74, "Pt–Cu": 2.74}, "neighbours": {"Pd": "4 Cu at 2.74 Å, 4 In at 2.74 Å and 4 Pt at 2.90 Å [cuboctahedron]", "Pt": "4 Cu at 2.74 Å, 4 In at 2.74 Å and 4 Pd at 2.90 Å [cuboctahedron]", "Cu": "4 Pd at 2.74 Å, 4 Pt at 2.74 Å and 4 In at 2.90 Å [cuboctahedron]", "In": "4 Pd at 2.74 Å, 4 Pt at 2.74 Å and 4 Cu at 2.90 Å [cuboctahedron]"}, "lowest_mixture_of_other_formulas": [{"formula": "Pd2CuIn", "space_group": "I4/mmm", "share_of_atoms": 0.5, "formation_energy_eV_per_atom": -0.442, "structure_is_from": "OQMD"}, {"formula": "Pt2CuIn", "space_group": "I4/mmm", "share_of_atoms": 0.5, "formation_energy_eV_per_atom": -0.44, "structure_is_from": "OQMD"}], "energy_above_that_mixture_meV_per_atom": -10}, "structure": {"cell": {"a": 4.099, "c": 7.293}, "sites": [["Pd", "2a", 0, 0, 0], ["Pt", "2b", 0, 0, 0.5], ["Cu", "2c", 0, 0.5, 0.25], ["In", "2d", 0, 0.5, 0.75]], "relaxed_in": "r²SCAN", "before_relaxation": {"source": "a calculated one from the Open Quantum Materials Database", "space_group": "I-4m2", "cell": {"a": 4.149, "c": 7.322}, "sites": [["Pd", "2a", 0, 0, 0], ["Pt", "2b", 0, 0, 0.5], ["Cu", "2c", 0, 0.5, 0.25], ["In", "2d", 0, 0.5, 0.75]]}}, "notes_on_the_results": {"notes": ["The formation energy is relative to fcc Pd (ferromagnetic in r²SCAN, unlike the real metal; the moments lower it by about 10 meV per atom), fcc Pt, fcc Cu and tetragonal In.", "The relaxed crystal is itself among the listed phases, one from OQMD.", "No lower state came from starting with parallel spins."]}, "run_times": {"relaxation_and_ground_state": ["The learned potential PET-MAD, first guess at the structure, which DFT may not use (4 atoms): 11 s on 4 vCPUs (Intel Xeon).", "Our DFT code, r²SCAN single point, 4 runs (4 atoms): from 8 s (144 k-points, spin-polarised) to 12 s (600 k-points, spin-polarised, light settings) on 4 vCPUs (AMD EPYC), summing to 40 s.", "Our DFT code, r²SCAN relaxation (4 atoms, 600 k-points, 4 steps): 17 s on 4 vCPUs (AMD EPYC).", "Our DFT code, r²SCAN relaxation (4 atoms, 3,456 k-points, 5 steps): 16 s on 16 vCPUs (AMD EPYC).", "Our DFT code, r²SCAN single point with band energies (4 atoms, 800 k-points, bands at 301 k-points): 18 s on 4 vCPUs (AMD EPYC).", "Our DFT code, r²SCAN single point with density of states (4 atoms, 14×14×14 k-mesh): 24 s on 4 vCPUs (AMD EPYC).", "Our DFT code, r²SCAN+SOC single point with density of states (4 atoms, 14×14×14 k-mesh): 29 s on 16 vCPUs (AMD EPYC).", "Together these used 19 vCPU-minutes."]}}